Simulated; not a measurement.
{"formula": "MoPt9Zn2", "space_group": "P4/mmm", "property": "Bader charges", "method": {"name": "r²SCAN, with Bader's analysis of the density", "program": "our DFT code", "known_error": "In our tests on over 100 crystals, our DFT code's and VASP's mean charges of an element differed by 0.01 e in the median, and by about 0.3 e at most, in perchlorates, where our DFT code's match a calculation with all the electrons."}, "notes": ["Sites are numbered by element in the order of the structure's list, and are given only where an element's atoms differ by 0.05 e or more.", "A Bader charge is not an oxidation state: in a salt it's usually smaller, and in an alloy it also counts how the atoms share the space.", "Our own script averages the atoms' charges, and gives any maximum of the density on a bond between two like atoms of a non-metal or metalloid to those atoms.", "Electrons between the atoms, as in an electride, count as an atom's unless the density has a maximum there.", "The values leave out spin–orbit coupling."], "caution": "The crystal's structure or ground state is in some doubt; see the notes after the results.", "values": {"mean_charges_e": {"Mo": 1.31, "Pt": -0.32, "Zn": 0.78}, "charges_of_unlike_sites_e": {"Pt1": -0.38, "Pt2": -0.28, "Pt3": -0.29, "Pt4": -0.34}, "mean_basin_volumes_Å3": {"Mo": 12.0, "Pt": 16.4, "Zn": 9.9}}, "structure": {"cell": {"a": 3.913, "c": 11.687}, "sites": [["Mo", "1a", 0, 0, 0], ["Pt", "1c", 0.5, 0.5, 0], ["Pt", "2e", 0, 0.5, 0.5], ["Pt", "2h", 0.5, 0.5, 0.3335], ["Pt", "4i", 0, 0.5, 0.1652], ["Zn", "2g", 0, 0, 0.3395]], "relaxed_in": "r²SCAN", "starting_structure": "a calculated one from the Alexandria database"}, "ground_state": {"method": "r²SCAN", "program": "our DFT code", "energy_above_hull_meV_per_atom": 0, "magnetic_order": "ferromagnetic", "kind_of_order_is_decided_in_this_method": false}, "notes_on_the_results": {"notes": ["The remaining notes are on the crystal's structure and ground state.", "The magnetic order is undecided, since the lowest states are too close to rank with confidence. DFT often gives a metal weak moments that the real one lacks, so this one's may not be real."]}, "run_times": {"this_property": ["Our DFT code, r²SCAN single point with Bader charges (12 atoms, 648 k-points, spin-polarised): 35 s on 16 vCPUs (AMD EPYC)."]}}